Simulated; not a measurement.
{"formula": "VRhGa", "space_group": "P-62m", "property": "altermagnetism and spin splitting", "method": {"name": "r²SCAN", "program": "dft", "known_error": "Its classing of a given order agreed with a second analysis for all 137 antiferromagnets in our tests, so it is as sure as the calculated order and structure."}, "notes": ["In the calculated order, spins are opposed in all of the V–V pairs at 2.77 Å and in none at 4.00 Å. The real crystal's pattern can be another."], "caution": "The crystal's structure or ground state is in some doubt; see the notes after the results.", "values": {"is_altermagnet": false, "largest_spin_moment_within_a_sphere_μB": 0.99}, "structure": {"cell": {"a": 7.213, "c": 2.775}, "sites": [["V", "3f", 0.3615, 0, 0], ["Rh", "1a", 0, 0, 0], ["Rh", "2d", "1/3", "2/3", 0.5], ["Ga", "3g", 0.6983, 0, 0.5]], "relaxed_in": "r²SCAN", "starting_structure": "a calculated one from the Open Quantum Materials Database"}, "ground_state": {"method": "r²SCAN", "program": "dft", "energy_above_hull_meV_per_atom": 42, "magnetic_order": "antiferromagnetic"}, "notes_on_the_results": {"notes": ["It isn't an altermagnet, since a translation takes one spin's atoms to the other's, which makes the two spins' bands the same at every k-point. None of the orders that were searched is one.", "The remaining notes are on the crystal's structure and ground state.", "Only some starts reach its moments, and DFT often gives such a metal moments that the real one lacks, so this one's may not be real."]}}